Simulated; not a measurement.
{"formula": "LaBiOSe2", "space_group": "P4/nmm", "property": "point defect", "of": {"defect": "Se vacancy", "site": ["Se", "2c", 0.25, 0.25, 0.8121]}, "method": {"name": "r²SCAN+rVV10 supercell at one k-point, searched from several starting structures in PBEsol, corrected for its size, and set against HSE06's band edges", "program": "VASP 6.6.1, with our DFT code for the band edges and the permittivity, and pydefect 0.10.1 for the correction", "known_error": "Seven anion vacancies' levels were 0.6 eV from measured ones on average; formation energies were 0.5 eV off for Schottky and Frenkel pairs, nearly all in halides, and a like calculation of neutral oxygen vacancies was 0.8 eV off."}, "notes": ["The remaining notes are on the crystal's structure and ground state.", "The ground state's two gaps alone don't show whether spin–orbit coupling has inverted the bands.", "Without spin–orbit coupling, the gap in r²SCAN+rVV10 of a compound of Pb, Bi or Po can be far wider than the real one, as it is in PbTe and Bi₂Te₃.", "With spin–orbit coupling a gap in r²SCAN+rVV10 is usually too narrow, unless the bands are inverted, so it needn't be nearer the real one than the gap without."], "caution": "Some of these results are doubtful; see the notes after them.", "values": {"host_band_gap_eV": 1.02, "stable_charges": [2, 1, 0], "further_charges_may_be_stable": true, "transition_levels": [{"charges": "+2/+1", "above_valence_band_eV": 1.01, "below_conduction_band_eV": 0.0, "kind": "shallow donor"}, {"charges": "+1/0", "above_valence_band_eV": 1.01, "below_conduction_band_eV": 0.0, "kind": "shallow donor"}], "formation_energy_with_fermi_level_at_valence_band_top_eV": {"+2": -0.83, "+1": 0.18, "0": 1.2}, "formation_energy_with_fermi_level_in_mid_gap_eV": 0.19, "growth_for_these_energies": {"favours_the_defect": "most", "chemical_potentials_from_elements_at_0_K_eV": {"Se": -0.75}, "in_equilibrium_with": ["elemental Bi", "solid La₂O₂Se from the Materials Project"]}, "opposite_growth": {"chemical_potentials_from_elements_at_0_K_eV": {"Se": -0.37}, "in_equilibrium_with": ["solid Bi₂Se₃ from the Materials Project", "solid La₄O₄Se₃ from the Materials Project"], "adds_to_formation_energy_eV": 0.38}}, "structure": {"origin_choice": 2, "cell": {"a": 4.122, "c": 14.644}, "sites": [["La", "2c", 0.25, 0.25, 0.0829], ["Bi", "2c", 0.25, 0.25, 0.6328], ["O", "2a", 0.75, 0.25, 0], ["Se", "2c", 0.25, 0.25, 0.3978], ["Se", "2c", 0.25, 0.25, 0.8121]], "relaxed_in": "r²SCAN+rVV10", "starting_structure": "a calculated one from the Materials Project"}, "ground_state": {"method": "r²SCAN+rVV10", "program": "our DFT code", "energy_above_hull_meV_per_atom": 0, "magnetic_order": "none"}, "notes_on_the_results": {"notes": ["By its imaginary polar vibration the perfect crystal would distort at 0 K, and these numbers are for the undistorted form.", "Charges from +2 to 0 were calculated, in a supercell of 80 atoms whose images lie 11.7 Å apart. There, at one mean-value k-point, away from Γ, VASP relaxed six defect structures with PBEsol, and then, with r²SCAN+rVV10, the best at each charge that the defect held. A relaxation stops, often at its first step in the second functional, once it is predicted to gain under 4 meV more in the first or 8 meV in the second, and that gain is counted. One that runs out of steps may have up to 50 meV left. The size correction (after Kumagai and Oba) uses a static permittivity taken as 20 to over 200 by axis. In our DFT code's perturbation theory with r²SCAN a polar vibration is imaginary, at 30i cm⁻¹, so the crystal has no static permittivity of its own, and that vibration is taken as real and very soft. Of two sites it is on the one that is lowest at a charge of +2, by 0.93 eV in PBEsol. Its other charges were started only there, and on another site its levels may differ.", "Aligned by the mean electrostatic potential, HSE06's valence-band top lies 0.13 eV below r²SCAN+rVV10's, and its conduction-band bottom 0.02 eV above r²SCAN+rVV10's, whose gap is 0.87 eV with the supercell's settings. These values leave out spin–orbit coupling, which narrows the ground state's gap by 0.54 eV. Unless it is said below, a deep level stays put while those edges move, so its depth changes by that edge's shift.", "The level (+2/+1) is shallow: no deeper state of its electron was found by a search that began in PBEsol, and a hydrogen-like model with a calculated band mass of 0.21 free-electron masses binds it by under 0.01 eV. The level (+1/0) is shallow: no deeper state of its electron was found by a search that began in PBEsol, and a hydrogen-like model with a calculated band mass of 0.21 free-electron masses binds it by under 0.01 eV.", "At a charge of +2, its nearest Bi (at first 2.63 Å away) moves about 0.8 Å outwards.", "At a charge of 0 it or the atoms near it can rearrange, but the best such structure that was found misses being stable by 0.22 eV where it comes nearest: its nearest Bi (at first 2.63 Å away) moves about 0.5 Å inwards.", "No run was made at a negative charge, since the search stops where PBEsol shows no level of the defect's own for more electrons, so such a state isn't ruled out.", "O₂ is taken as no richer than at 1000 K and 1 bar, and all else is at 0 K. With the Fermi level less than 0.41 eV above the valence-band top its energy is below zero, so it would form until it had pushed the Fermi level back."]}, "run_times": {"this_property": ["Our DFT code, r²SCAN single point, 2 runs (10 atoms): 10 s (32 k-points) and 21 s (243 k-points) on 4 vCPUs (AMD EPYC).", "Our DFT code, r²SCAN single point with band energies, 4 runs (10 atoms): from 10 s (98 k-points, bands at 4 k-points) to 30 s (128 k-points, bands at 79 k-points) on 4 vCPUs (AMD EPYC), summing to 79 s.", "Our DFT code, HSE06 single point with band energies (10 atoms, 98 k-points, bands at 3 k-points): 2.5 min on 16 vCPUs (Intel Xeon).", "Our DFT code, r²SCAN DFPT Γ-point phonons, permittivity and Born charges with their ground state (10 atoms, 128 k-points, 432-point k-mesh for the density and further k-points of its own for the field's response): 6.7 min on 4 vCPUs (Intel Xeon 6975P-C).", "Our DFT code, r²SCAN DFPT Γ-point phonons with their ground state (10 atoms, 392 k-points): 6 s on one H100 GPU.", "pydefect, finite-size charge corrections, 6 runs: 3 to 4 s each on 4 vCPUs (AMD EPYC), summing to 20 s.", "Its runs, timed or not, include those on the perfect crystal, and any on an element, but not those behind its hull of competing phases."]}}